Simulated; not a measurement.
{"formula": "Mn2NiIr", "space_group": "I-4m2", "property": "Mössbauer parameters", "of": {"nucleus": "193Ir"}, "method": {"name": "r²SCAN", "program": "dft", "known_error": "These runs use the DFT code's usual PAW data, as the ground state did."}, "notes": ["The hyperfine field rests on the calculated magnetic order, leaves out its orbital and dipolar parts, which can be as large, and isn't given as a value. It has hardly been tested at this nucleus, and may be several times off.", "Spin–orbit coupling is left out, which can move the gradients at and beside Ir. In our tests it moved some heavy elements' by next to nothing, and Bi's in Bi₂Se₃ by over half.", "The gradients are those of the magnetic state, whose order, uneven filling of the orbitals or slight distortion can give a site a gradient or an asymmetry that the structure's symmetry forbids.", "The remaining notes are on the crystal's structure and ground state.", "A non-collinear magnetic order, of which none was calculated, may be lower.", "r²SCAN can give a metal moments that are too large, or that the real one lacks, and can choose the wrong order.", "r²SCAN's large moments on Mn made several metals' volumes over 5% too large in our tests."], "caution": "The crystal's structure or ground state is in some doubt; see the notes after the results.", "structure": {"cell": {"a": 3.684, "c": 7.639}, "sites": [["Mn", "2a", 0, 0, 0], ["Mn", "2c", 0, 0.5, 0.25], ["Ni", "2b", 0, 0, 0.5], ["Ir", "2d", 0, 0.5, 0.75]], "relaxed_in": "r²SCAN", "starting_structure": "a calculated one from the Alexandria database"}, "values": {"sites": {"Ir": {"isomer_shift_mm_per_s": 0.99, "quadrupole_splitting_mm_per_s": -0.8, "Vzz_1e21_V_per_m2": -5.03, "asymmetry": 0.43, "Vzz_axis": "along c", "contact_hyperfine_field_T": null}}}, "ground_state": {"method": "r²SCAN", "program": "dft", "energy_above_hull_meV_per_atom": 82, "magnetic_order": "antiferromagnetic"}, "notes_on_the_results": {"notes": ["The parameters are for atoms at rest. Velocities are for the γ ray of 73 keV. The splitting has the sign of eQVzz, for the ground level's tabulated quadrupole moment Q of +751 mb (Stone, IAEA, INDC(NDS)-0833, 2021).", "At Ir the calculation gives a contact hyperfine field of size 50.1 T.", "By Löwdin's projections in the DFT code, Ir's d orbitals hold 8.21 electrons, and dxy + dx²−y² − (dxz + dyz)/2 − dz² is +0.01, with z along the axis of Vzz. These counts move charge from anions to cations, so they compare only between sites with like neighbours, and to about 0.03 electron. A positive imbalance makes Vzz more positive, but uneven p orbitals, which aren't counted, often outweigh it.", "The isomer shift is against Ir metal, from the density at the nucleus by a straight line that is fitted to the measured shifts of 7 sites. So few sites make the known error itself unsure, and five of them are complex ions, which we calculated in salts of our own choice.", "The remaining notes are on the crystal's structure and ground state.", "In its magnetic order, a distortion strains the crystal by up to 0.5% and shifts atoms by up to 0.05 Å, which is averaged out in the structure that is given."]}, "run_times": {"this_property": ["r²SCAN single point with electric field gradients (8 atoms, 3,808 k-points, spin-polarised): 2.2 min on 16 vCPUs (Intel Xeon).", "r²SCAN single point with electric field gradients on a coarser k-mesh as a check (8 atoms, 1,728 k-points, spin-polarised): 39 s on 16 vCPUs (Intel Xeon).", "r²SCAN single point (8 atoms, 880 k-points, spin-polarised): 1.7 min on 16 vCPUs (AMD EPYC).", "Together these used 74 vCPU-minutes."]}}